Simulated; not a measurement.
{"formula": "Mg2Ge3O8", "space_group": "C2/m", "property": "spin–orbit splittings at the band edges", "method": {"name": "r²SCAN with spin–orbit coupling", "program": "dft", "known_error": "In our tests on 11 semiconductors with no atom heavier than tellurium, r²SCAN's split-off energies were typically 5% under the measured ones (in Carrier and Wei, arXiv:cond-mat/0403409), while its gaps are usually too narrow, and its spin splittings have had only one test against measurement (Sakano et al., arXiv:1205.3005)."}, "notes": ["The bands, and so the gap, were made self-consistent with spin–orbit coupling, with no atom moved.", "The crystal has an inversion, which with time reversal keeps every level twofold, so no band's spins are split.", "Coordinates of k are in the reciprocal axes of the conventional cell.", "The remaining notes are on the crystal's structure and ground state.", "The gap in r²SCAN is typically 20 to 30% too narrow, by our tests."], "structure": {"cell": {"a": 9.914, "b": 5.691, "c": 4.882, "beta": 102.7}, "sites": [["Mg", "4i", 0.2874, 0, 0.8952], ["Ge", "2a", 0, 0, 0], ["Ge", "4h", 0, 0.2603, 0.5], ["O", "4i", 0.0999, 0, 0.3729], ["O", "4i", 0.3946, 0, 0.599], ["O", "8j", 0.1134, 0.2262, 0.8698]], "relaxed_in": "r²SCAN", "starting_structure": "a calculated one from the Alexandria database"}, "values": {"r²SCAN_gap_without_the_coupling_eV": 4.16, "r²SCAN_gap_with_the_coupling_eV": 4.16, "valence_top_at": "near k = (0.16, 0.47, −0.29)", "conduction_bottom_at": "Γ", "valence_spin_splitting_meV": 0, "valence_spin_splitting_coefficient_α_eV_Å": 0, "conduction_spin_splitting_meV": 0, "conduction_spin_splitting_coefficient_α_eV_Å": 0}, "ground_state": {"method": "r²SCAN", "program": "dft", "energy_above_hull_meV_per_atom": 37, "magnetic_order": "none"}, "notes_on_the_results": {"notes": ["Without the coupling, neither edge is a threefold level that lies clear of the other bands, so no split-off energy is given."]}, "run_times": {"this_property": ["r²SCAN+SOC single point with band energies (13 atoms, 64 k-points, with a search for the band edges): 2.5 min on 16 vCPUs (Intel Xeon)."]}}